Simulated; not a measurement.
{"formula": "ZnInAlO4", "space_group": "Cmcm", "property": "vacancy", "of": {"defect": "Al vacancy", "charge": 0}, "method": {"name": "r²SCAN supercell, relaxed in a fixed cell", "program": "dft", "known_error": "In 25 pure metals the vacancy's energy was 0.3 eV from the measured one on average and up to 1.1 eV off, and five vacancies other than O's in compounds with a gap were 0.2 to 1.1 eV too low; no alloy or metallic compound was checked, and of magnetic compounds only two oxides, whose O vacancies were 0.3 and 0.9 eV too high."}, "notes": ["It is in a supercell of 112 atoms that repeats every 11.5 Å.", "In the compound the chemical potential of Al is at most its element's, and wherever it is lower, the vacancy costs less by as much.", "Only the neutral defect was calculated, though in a crystal with a gap a charged one may cost less.", "The remaining notes are on the crystal's structure and ground state.", "The gap of an oxide of Zn, Cd, In or tetravalent Sn in r²SCAN is often half the real one."], "caution": "Some of these results are doubtful; see the notes after them.", "values": {"formation_energy_with_its_atom_put_in_its_element_eV": 11.09, "the_same_with_no_atom_moved_eV": 12.82, "element_as": "fcc Al (space group Fm-3m)", "change_of_net_moment_muB": null}, "structure": {"cell": {"a": 5.771, "b": 8.797, "c": 6.348}, "sites": [["Zn", "4c", 0, 0.3353, 0.25], ["In", "4a", 0, 0, 0], ["Al", "4c", 0, 0.6494, 0.25], ["O", "8f", 0, 0.2409, 0.5213], ["O", "8g", 0.2355, 0.5143, 0.25]], "relaxed_in": "r²SCAN", "starting_structure": "a calculated one from the Alexandria database"}, "ground_state": {"method": "r²SCAN", "program": "dft", "energy_above_hull_meV_per_atom": 92, "magnetic_order": "none"}, "notes_on_the_results": {"notes": ["Relaxing moves the nearest atoms: 4 O by between 0.02 Å inwards and 0.13 Å outwards. The distances that shorten by 0.4 Å or more, to under 3.6 Å, are 6 O–Zn from 3.27 to 2.08 Å, 4 In–Zn from 3.60 to 3.17 Å, 1 Zn–Zn from 5.77 to 3.07 Å and 4 Zn–Zn from 4.54 to 3.54 Å. Further out, 2 Zn move by 1.5 Å.", "It has no moment in this cell, where both spins share an odd number of electrons equally, though a lone vacancy would have at least one unpaired. A state with 2.7 μB lies 0.13 eV lower in this cell. It was set aside, since it lies higher once each has its estimated correction for band filling. That estimate is rough for such a vacancy, so its moment is unsure. The crystal's gap in r²SCAN is 2.22 eV, and the vacancy leaves 3.0 holes in the valence band or near it. Electrons or holes crowd the band of so small a cell, and an estimate of that, 0.48 eV, has been taken off the energy. Even so, the vacancy's energy can lie 0.5 eV from a lone one's.", "Many real oxides, nitrides and halides trap a hole on one or two anions beside a cation's vacancy, and a functional without exact exchange tends to spread it. So such a vacancy's empty levels may lie much deeper in the gap, and nothing here shows that it is a shallow acceptor.", "A learned potential (PET-OMat) gave DFT its first guess. It also pushed the atoms around this vacancy to look for other minima, and the lowest that it reached in that way led DFT to the form that counts. Such a search can miss a still lower one. From the undistorted crystal, DFT reached the same energy. Five further starting structures for DFT had a new bond between two of the vacancy's anions, or one anion moved into the empty site. Those gave no clearly lower form. Also relaxed: the same site from a starting structure with an anion in the empty site, 0.65 eV higher (its largest move is O's 1.47 Å, its shortest new contact is O–O at 1.33 Å and its highest filled level lies about 0.6 eV above the valence band); the same site from a starting structure with bonded anions, 0.84 eV higher (its largest move is O's 0.80 Å, its shortest new contact is O–O at 1.32 Å and its highest filled level lies about 0.4 eV above the valence band); the same site from a starting structure with bonded anions, 0.98 eV higher (its largest move is Zn's 1.67 Å and its shortest new contact is O–O at 1.51 Å); the same site from a starting structure with an anion in the empty site, 1.04 eV higher; the same site from a starting structure with bonded anions, 2.13 eV higher."]}, "run_times": {"this_property": ["The learned potential PET-OMat, relaxations of a supercell with a vacancy (111 atoms, 1 defect position): 3.0 min on 16 vCPUs (AMD EPYC).", "r²SCAN relaxation in a fixed cell, 15 runs (8 k-points): from 33 s (112 atoms, 12 steps) to 5.2 min (111 atoms, spin-polarised, 11 steps) on 16 vCPUs, summing to 30 min.", "r²SCAN single point, 16 runs (111 atoms): from 26 s to 2.1 min (both of those: 8 k-points, spin-polarised) on 16 vCPUs, summing to 18 min.", "r²SCAN single point, 3 runs: from 10 s (14 atoms, 64 k-points) to 4.5 min (111 atoms, 8 k-points, spin-polarised) on 4 vCPUs, summing to 4.9 min.", "Together these used 14 vCPU-hours.", "Its runs, timed or not, include those on the perfect crystal, but not any shared ones behind its element's energy."]}}